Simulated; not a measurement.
{"formula": "Ti2CuGa3", "space_group": "Cm", "property": "optical response and colour of a metal", "method": {"name": "r²SCAN", "program": "dft", "known_error": "In our tests on 21 metals, its reflectance near 633 nm missed the measured one by 4 percentage points in the median, but by 19 to 28 in copper, TiN and AuAl₂, and in an earlier test by 38 in VN."}, "notes": ["The spectrum is that of independent particles, without local fields or spin–orbit coupling. The free electrons' damping isn't calculated, but taken as 0.1 eV. The transitions between bands are smeared by 0.1 eV, and their lifetimes, which would smooth peaks and dips, are left out.", "A reflectance is a flat surface's at normal incidence, and the colour is that of its mirror reflection in daylight. They and ε are means over polarisations. The film is free-standing and has that mean ε, and the sunlight is AM1.5G. The sphere is far smaller than the wavelength, and a value for a range is a mean over photon energy. The dip is the lowest clear local minimum from 390 to 750 nm, and its place is only rough.", "The lowest plasmon is taken as the first energy at which ε₁ rises through zero with an ε₂ under 2, or under 5 if that zero is sharp. The strongest peak of energy loss can lie far higher. Over 8 eV ε₁ often grazes zero, so the plasmon can be many eV wide, and another zero could have counted. Its energy hasn't been tested against measurement."], "structure": {"cell": {"a": 9.341, "b": 4.169, "c": 5.906, "beta": 129.19}, "sites": [["Ti", "2a", 0, 0, 0], ["Ti", "2a", 0.0167, 0, 0.5128], ["Cu", "2a", 0.3381, 0, 0.5587], ["Ga", "2a", 0.3435, 0, 0.1044], ["Ga", "2a", 0.6631, 0, 0.914], ["Ga", "2a", 0.6841, 0, 0.426]], "relaxed_in": "r²SCAN", "starting_structure": "a guess, made by putting other elements into another crystal's structure, and relaxing or resizing it with learned potentials"}, "values": {"unscreened_plasma_energy_of_free_electrons_eV": 2.54, "least_unscreened_plasma_energy_over_polarisations_eV": 1.88, "polarisation_of_plasmon_and_onset": "in the direction in which the crystal conducts best", "lowest_plasmon_eV": 15.53, "interband_onset_eV": null, "reflectance_percent": {"450 nm": 44, "550 nm": 43, "633 nm": 46, "650 nm": 47}, "permittivity_at_633_nm": {"ε1": 4.2, "ε2": 16}, "dip_in_reflectance": {"wavelength_nm": 530, "reflectance_percent": 42}, "interband_ε2": {"0.5 eV": 51, "0.75 eV": 42, "1 eV": 34, "1.25 eV": 26, "1.5 eV": 22, "2 eV": 15, "3 eV": 15, "5 eV": 19}, "colour_CIELAB": {"L*": 72, "a*": 2, "b*": -1, "C*": 3}, "sunlight_absorbed_by_an_opaque_piece_percent": 48, "daylight_through_a_10_nm_film_percent": 30, "width_of_hyperbolic_range_eV": 0.0, "absorption_of_a_small_sphere_in_water_um2_per_um3": {"400 to 700 nm": 12, "700 to 1350 nm": 5.5}, "mean_interband_ε2_from_800_to_2500_nm": 34}, "ground_state": {"method": "r²SCAN", "program": "dft", "energy_above_hull_meV_per_atom": 27, "magnetic_order": "none"}, "notes_on_the_results": {"notes": ["The free electrons' plasma energy is 2.54 eV (3.5 along c, 1.9 perpendicular to the bc plane and 1.9 along b). The plasmon is given for light polarised in the direction in which the crystal conducts best. That polarisation's ε₁ first rises through zero at 1.80 eV, but with an ε₂ of 16 that is too damped to count as a plasmon. The lowest zero that is sharp, or has little loss, is the plasmon at 15.53 eV.", "Up to 8 eV, the mean ε₂ of the transitions between bands has a local peak of 20 at 4.8 eV. For light polarised in the direction in which the crystal conducts best, the ε₂ of the transitions between bands is already over 1 at 0.3 eV, the lowest energy that is looked at, so no onset is given. A clear window, in which it stays under 1 just above the plasmon, is looked for only where the plasmon lies under 5 eV.", "The absorption of a small sphere of it in water has no strong, clear peak between 0.5 and 5 eV, but rises to 29 μm² per μm³ by 5 eV. The sphere's plasmon needs ε₁ near −3.5 and a small ε₂.", "From 0.3 eV, the lowest energy that is looked at, to 1.80 eV, ε₁ is negative for one polarisation and positive for another, and that is the widest of several such stretches. But to count as hyperbolic it has to be larger in size than ε₂ in both, and no such range is 0.05 eV wide. Within that stretch it comes nearest at 0.59 eV, where ε is −29 + 55i at 3° from c and 23 + 44i nearly perpendicular to the bc plane."]}, "run_times": {"this_property": ["r²SCAN single point with independent-particle optics (6 atoms, 720 k-points, 360-point k-mesh for the optics, 80 bands, k·p interpolation between the k-points): 79 s on 4 vCPUs (AMD EPYC)."]}}